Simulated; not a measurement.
{"material": "amorphous Zr₄₆Zn₃₀Hf₁₄Ta₁₀ oxide", "nominal_atomic_percent": {"Hf": 5.09, "O": 63.64, "Ta": 3.64, "Zn": 10.91, "Zr": 16.73}, "how_its_cells_were_made": "The learned potential PET-MAD-S 1.6 cooled 6 melts of about 101 atoms (starting temperature 3300 to 4100 K) at 72 to 91 K/ps, with its pressure corrected to DFT's, to 45% of their starting temperature, and then to 300 K in a few ps. VASP, in r²SCAN+rVV10 without spin, then relaxed each glass's atoms and volume at 0 K. Springs kept the hot anions from pairing. So fast a quench leaves more disorder than a real glass has, and the composition may really crystallise or unmix.", "cell": "Number 3 of 6. One cell's values scatter about the glass's.", "atoms_in_the_cell": {"Hf": 5, "O": 65, "Ta": 4, "Zn": 11, "Zr": 17}, "structure": {"method": "A learned potential's quench, last relaxed in r²SCAN+rVV10 by our DFT code.", "cubic_cell_side_angstrom": 10.91, "positions_angstrom": {"Hf": [[4.18, 1.6, 0.65], [5.67, 4.15, 5.87], [9.11, 1.95, 7.19], [6.25, 10.26, 2.63], [5.33, 8.91, 10.61]], "O": [[1.62, 2.23, 5.42], [0.35, 9.27, 5.34], [5.21, 10.63, 0.86], [6.61, 6.9, 4.12], [2.33, 0.04, 4.42], [1.38, 5.96, 1.73], [6.7, 8.34, 1.73], [6.8, 10.07, 9.63], [6.86, 3.99, 4.1], [2.45, 1.23, 1.74], [7.31, 1.81, 6.26], [5.06, 0.42, 4.0], [10.58, 3.76, 1.41], [9.47, 5.41, 3.05], [9.48, 8.15, 7.01], [6.98, 1.47, 1.93], [9.37, 2.44, 3.67], [5.42, 3.45, 7.73], [7.84, 3.82, 10.71], [9.27, 8.5, 3.76], [9.82, 0.47, 5.9], [8.23, 1.45, 8.95], [2.36, 7.57, 7.0], [7.69, 4.53, 6.42], [0.24, 1.61, 7.67], [4.89, 8.79, 3.22], [0.78, 2.4, 10.25], [4.26, 3.05, 5.08], [4.0, 6.09, 3.41], [9.25, 1.49, 0.57], [1.63, 7.56, 10.01], [8.05, 10.28, 1.31], [2.03, 10.68, 7.59], [6.12, 7.58, 7.6], [1.96, 9.07, 1.94], [0.18, 5.66, 7.6], [0.73, 10.63, 10.23], [10.41, 7.82, 1.47], [7.47, 9.79, 6.71], [1.64, 5.13, 5.54], [4.72, 9.29, 5.93], [8.21, 6.21, 8.69], [9.58, 5.99, 5.55], [5.11, 5.57, 9.46], [4.15, 8.66, 9.07], [3.26, 0.75, 9.91], [10.07, 3.48, 6.11], [5.72, 2.03, 10.24], [9.3, 8.79, 9.81], [2.04, 3.53, 3.05], [8.57, 6.3, 0.75], [4.55, 2.57, 2.36], [6.9, 7.67, 10.25], [9.46, 3.68, 8.44], [6.1, 5.43, 1.53], [4.74, 5.87, 6.25], [2.76, 5.24, 8.41], [2.5, 2.69, 8.13], [1.13, 7.16, 4.12], [7.69, 10.62, 4.08], [3.31, 3.38, 0.04], [5.05, 0.6, 7.37], [4.36, 7.51, 0.88], [10.57, 5.24, 10.36], [10.69, 10.72, 2.65]], "Ta": [[10.39, 5.7, 1.32], [5.42, 6.95, 2.51], [9.15, 5.29, 7.4], [1.59, 1.05, 9.14]], "Zn": [[3.88, 9.99, 7.66], [2.41, 7.54, 0.84], [1.27, 10.77, 1.21], [1.6, 3.09, 1.15], [6.28, 3.31, 2.43], [6.23, 1.79, 8.29], [3.66, 9.65, 4.33], [1.14, 5.9, 9.31], [5.7, 7.62, 5.67], [0.28, 8.8, 9.88], [8.5, 6.82, 4.03]], "Zr": [[7.77, 8.42, 8.33], [8.84, 4.1, 4.51], [9.76, 3.19, 10.46], [8.55, 8.35, 0.7], [1.21, 3.6, 6.79], [2.18, 5.41, 3.61], [0.68, 7.14, 6.12], [6.92, 5.54, 10.51], [1.01, 0.33, 5.96], [4.08, 6.84, 7.96], [9.1, 9.54, 5.49], [3.19, 1.95, 3.81], [7.36, 0.83, 10.74], [3.97, 3.81, 9.12], [9.0, 0.93, 2.53], [6.1, 0.18, 5.78], [0.39, 8.81, 3.14]]}}, "density": {"method": "The volume that VASP's r²SCAN+rVV10 gave after the learned potential's quench.", "known_error": "It was 4% from the measured density (root mean square) in 45 oxide glasses and dense films.", "g_per_cm3": 6.3}, "thermal_conductivity": {"method": "Calculated by the harmonic theory of Allen and Feldman, in r²SCAN+rVV10 without spin, by our plane-wave PAW DFT code. That relaxed the cell's atoms again at its volume, to 0.003 eV/Å, and found its force constants by perturbation theory, at 500 eV and Γ. They were interpolated to 4×4×4 wavevectors, with the long-ranged forces of the Born charges. A mode's diffusivity sums its couplings to the others by the heat flux, and we gave that sum's delta function a Gaussian's standard deviation of 1 meV, which is four spacings of the lower half of the modes. The modes have Bose–Einstein statistics, and the structure is frozen at every temperature. Anharmonicity, the long free paths of sound waves, any electrons' heat and a film's interfaces are left out.", "known_error": "It usually reads low, and it failed its check on films. For about 55 bulk oxide glasses at room temperature, it gave a median 0.8 of the measured value, and 0.65 to 1.1 for eight in ten. About a quarter of those were measured as diffusivities, which we multiplied by our own heat capacities. For 19 oxide and nitride films the median was 0.8 too, but that range was 0.5 to 1.6, and it predicted the changes between one laboratory's films no better than assuming none. In–Zn and In–Ga–Zn oxides read 0.45 to 0.75, and no oxide of Hf or Zr could be checked. Other temperatures are nearly unchecked, and the cold values can be much lower still, as Si₃N₄'s was at 100 K.", "at_300_k_w_per_m_k": 0.848, "along_x_y_and_z_at_300_k_w_per_m_k": [0.83, 0.784, 0.931], "by_temperature_w_per_m_k": {"100 K": 0.437, "150 K": 0.597, "200 K": 0.71, "250 K": 0.791, "300 K": 0.848, "400 K": 0.92, "500 K": 0.96, "600 K": 0.984}}, "dielectric_response": {"method": "Perturbation theory in r²SCAN+rVV10 by our DFT code, on a shifted 2×2×2 mesh, with the ions' part from the harmonic modes at Γ. One soft mode can dominate that part in a cell.", "known_error": "These weren't themselves checked against measurements. In 356 oxide cells both constants were a median 2% above those of a method in VASP, whose static constant erred by about 25% against measured oxides. That one was 1.6 to 1.8 times too high for five of nine films with much La or Zr, and only 0.4 to 0.6 of the four highest measured constants, those of Nb₂O₅, SrTa₂O₆, LaLuO₃ and a bismuth borate.", "electronic_dielectric_constant": 4.38, "static_dielectric_constant": 19.8, "mean_born_charges_e": {"Hf": 4.99, "O": -2.48, "Ta": 6.16, "Zn": 2.19, "Zr": 5.13}}, "run_times": ["r²SCAN+rVV10 relaxation, perturbation theory with a field and Allen–Feldman sums in our DFT code (102 atoms): 734 s on 16 vCPUs (AMD EPYC)."]}